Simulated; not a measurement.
{"formula": "Hf4NbIn3", "space_group": "P4/mmm", "property": "orbital make-up of the electronic states", "method": {"name": "r²SCAN, with Löwdin's projections of the states", "program": "our DFT code", "known_error": "In our tests on 61 crystals, our DFT code and VASP agreed within 0.05 eV on a centre and 1 point on a share nine times in ten, but another choice of orbitals often changes a share by 10 to 60% of itself, and typically moves a centre by 0.1 eV, or by 0.3 for an early metal's d and 0.7 for a metal's p."}, "notes": ["Our DFT code projects the states on free atoms' orbitals, made orthogonal by Löwdin's method, and our own script averages over energy, so counts and shares are approximate.", "A shell's centre is the mean energy of the middle 80% of its filled states, over all its element's atoms, and its marks are the means around their 10% and 90% points. Its count includes its share of the bonds, so a formally empty shell has one too.", "Energies are from the Fermi level, and states are counted down to −17 eV. A shell may have gaps between its marks, so its centre is a mean and needn't be a level. Weight in a distant band can pull a mark far out, and the centre too.", "Densities of states are of both spins, and are converged to about 5%, except beside narrow peaks and in dips. Those at the Fermi level are averaged over about 0.1 eV, so beside a steep edge they take in its tail.", "The rest of the states lies in shells that aren't named, such as most elements' outer s, or in no orbital, as between the atoms. Most metals' empty p shells aren't projected on, so their neighbours' counts and shares take in part of that weight.", "These states are calculated without spin–orbit coupling, which would split Hf 5d and In 5p."], "values": {"filled_shells": {"Hf 5d": {"electrons_per_atom": 3.0, "centre_eV": -1.87, "lower_mark_eV": -5.0, "upper_mark_eV": -0.4}, "Nb 4d": {"electrons_per_atom": 4.4, "centre_eV": -1.53, "lower_mark_eV": -3.2, "upper_mark_eV": -0.4}, "In 5s": {"electrons_per_atom": 1.1, "centre_eV": -6.41, "lower_mark_eV": -8.6, "upper_mark_eV": -3.2}, "In 5p": {"electrons_per_atom": 2.3, "centre_eV": -3.11, "lower_mark_eV": -6.8, "upper_mark_eV": -1.0}}, "states_at_the_fermi_level_per_eV_per_atom": 0.55, "mean_states_per_eV_per_atom_in_ranges_from_the_fermi_level": {"−1.5 to 0 eV": 0.85, "−0.3 to 0 eV": 0.54, "0 to 0.3 eV": 0.75, "0 to 1.5 eV": 0.72}, "shares_at_the_fermi_level_percent": {"Hf 5d": 62, "Nb 4d": 14, "In 5p": 14, "In 5s": 3, "the rest": 8}, "states_at_the_fermi_level_per_eV_per_atom_of_its_element": {"Hf 5d": 0.68, "Nb 4d": 0.63, "In 5s": 0.037, "In 5p": 0.2}}, "structure": {"cell": {"a": 3.396, "c": 14.752}, "sites": [["Hf", "2g", 0, 0, 0.1077], ["Hf", "2g", 0, 0, 0.3677], ["Nb", "1c", 0.5, 0.5, 0], ["In", "1d", 0.5, 0.5, 0.5], ["In", "2h", 0.5, 0.5, 0.2371]], "relaxed_in": "r²SCAN", "starting_structure": "a calculated one from the Alexandria database"}, "ground_state": {"method": "r²SCAN", "program": "our DFT code", "energy_above_hull_meV_per_atom": 69, "magnetic_order": "none"}, "notes_on_the_results": {"notes": ["Within 1.5 eV of the Fermi level the density of states, per eV and atom and averaged over about 0.1 eV, is highest (1.17) at −1.25 eV. Within 1.5 eV of the Fermi level it is lowest (0.51) at −0.10 eV."]}, "run_times": {"this_property": ["Our DFT code, r²SCAN single point with density of states (8 atoms, 363 k-points, 1,805-point k-mesh for the density of states): 16 s on 16 vCPUs (AMD EPYC)."]}}